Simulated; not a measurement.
{"formula": "Ti4MoC4", "space_group": "I4/m", "property": "electric field gradients and quadrupole couplings", "method": {"name": "r²SCAN", "program": "dft", "known_error": "In our tests on 74 crystals, 83 quadrupole couplings of various elements lay typically 10% from the measured ones, and within 25% four times in five, though small ones can be far off."}, "notes": ["The gradients are for atoms at rest. Vzz is the tensor's principal value of largest size. A coupling is the size of eQVzz/h, for the isotope's tabulated quadrupole moment Q (Stone, IAEA, INDC(NDS)-0833, 2021)."], "caution": "Some of these results are doubtful; see the notes after them.", "values": {"sites": {"Ti": {"Vzz_1e21_V_per_m2": 2.34, "asymmetry": 0.41, "Vzz_axis": "at right angles to c (towards a neighbouring C)", "isotope": "49Ti", "quadrupole_coupling_size_MHz": 14.0, "highest_NQR_line_MHz": 2.94}, "Mo": {"Vzz_1e21_V_per_m2": 20.3, "asymmetry": 0.0, "isotope": "95Mo", "quadrupole_coupling_size_MHz": 10.8, "highest_NQR_line_MHz": 3.23}, "C": {"Vzz_1e21_V_per_m2": -0.71, "asymmetry": 0.43}}}, "structure": {"cell": {"a": 6.803, "c": 4.342}, "sites": [["Ti", "8h", 0.189, 0.3909, 0], ["Mo", "2a", 0, 0, 0], ["C", "8h", 0.0979, 0.7023, 0]], "relaxed_in": "r²SCAN", "starting_structure": "a calculated one from the Alexandria database"}, "ground_state": {"method": "r²SCAN", "program": "dft", "energy_above_hull_meV_per_atom": 66, "magnetic_order": "none"}, "notes_on_the_results": {"notes": ["At Mo and C, a coarser mesh of k-points may change the gradient by up to a quarter, or by 0.04 × 10²¹ V/m² where it is small."]}, "run_times": {"this_property": ["r²SCAN single point with electric field gradients, 2 runs (9 atoms): 8 s (2,048 k-points) and 15 s (4,000 k-points) on 16 vCPUs (AMD EPYC)."]}}